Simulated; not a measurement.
{"title": "Diffusion of Ni through hexagonal NbN, by Nb vacancies", "series": ["Guests in hexagonal NbN, on the Nb site", "Ni in conducting nitrides, on a metal's site"], "method": "Plane-wave PAW DFT in our DFT code, in a neutral periodic cell of the ideal crystal, of fixed size, at 0 K, with no zero-point energy or spin–orbit coupling. The learned potential PET-OMat-S 1.0 proposed starting structures, and gives none of the values. r²SCAN relaxed them with quicker settings: a 2×2×2 k-mesh, a smearing of 0.2 eV, coarser grids, larger cores for a host's late metals, and plane waves that fade out around 390 eV. r²SCAN's energies are single points at those structures, on a 6×6×6 mesh (interpolated from a coarser one) with that cutoff at 510 eV and a search for lower electronic and magnetic states, and are extrapolated from a smearing of 0.1 eV to none. PBEsol, RPBE and optB86b-vdW gave single points on the coarse mesh, with spin only where r²SCAN has moments and with those structures stretched to each one's own lattice, and take r²SCAN's correction for the mesh. ", "search": "The potential found 11 forms and tried 53 paths between them. r²SCAN then made 11 relaxations, screened the saddles that could matter by single points, and made 8 climbing-image elastic bands, from bent starts. No saddle's vibrations were calculated. The search allows one vacancy, within 5.2 Å of the guest, and at most one host atom on a wrong site, so it leaves out clusters of vacancies. This is diffusion through the perfect lattice, while in a real film grain boundaries are often much faster.", "definitions": "The migration barrier is the highest saddle of the lowest path found on which the guest can travel without end, over the defect's lowest form. The pair has to travel as a whole, so the vacancy must also get round the guest, or leave it and come back. A binding energy is positive where the two attract. The activation energies are the highest saddle over the lone guest on its site, with and without the cost of making the vacancy, and hold at low temperature while few guests are paired. But where a vacancy costs less than the binding energy, most guests on these sites are paired in equilibrium, so the one with equilibrium vacancies counts from the pair, and equals the migration barrier. Clusters aren't allowed for. A guest that prefers another sort of site has to pay that difference too. A removed host atom goes to a reservoir at either of two limits. Each is where the host meets that pure element (body-centred cubic Nb; N₂ gas) or, if that comes first, where the other element's vacancies cost nothing. Each method has its own limits, which are named as in r²SCAN. These are outer bounds, which ignore antisites, the host's other compounds and any that the guest would form. A relaxation volume is by how much the defect would swell the crystal at a fixed shape (which the bulk modulus also assumes), and directions are on the conventional cell's three axes.", "known_errors": "Against measurements, the main method's activation energies with equilibrium vacancies, taken at a pure element's chemical potential or midway between the two and not at these records' narrower limits, were 51% off on average (2.25 eV, and at worst 101% too high, for Mo in MoSi₂) for 10 cases in TiC, ZrC, NbC, NiAl, MoSi₂, TiSi₂, CoSi₂ and TiN, and 9 were too high. That misses our mark for the values. The other functionals erred alike. The cell's size and the search's limits explain a part. The rest, which wasn't tested, is probably that real samples are off stoichiometry, and diffuse by clusters of defects or along boundaries. So diffusion in a real film may be many decades faster. The barrier wasn't checked apart from the other terms. In tests, a final mesh 1.6 times as dense moved 9 barriers by 0.01 eV on average (0.4% of their size, and 0.03 eV at most), and 21 vacancies' formation energies by 0.03 eV on average (1.4% of their size, and 0.13 eV at most). Cells of twice the size moved 14 barriers by 0.09 eV on average (3.0% of their size, and 0.39 eV at most), and 12 vacancies' formation energies by 0.07 eV on average (2.3% of their size, and 0.29 eV at most). VASP in our DFT code's place moved 7 barriers by 0.01 eV on average (0.3% of their size, and 0.02 eV at most), and 4 vacancies' formation energies by 0.01 eV on average (0.3% of their size, and 0.02 eV at most). The search can miss a lower path or form. Of 53 routes that a test searched again, twice as hard and with other potentials, 4 ended with a saddle or a resting form over 0.1 eV lower, and 2 with one that much higher, by up to 23% of the barrier. Binding energies are less sure in proportion. The denser mesh moved 7 of them by 0.03 eV on average (9% of their size, and 0.06 eV at most), and the larger cells moved 10 by 0.04 eV (10%, and 0.14 eV at most).", "host": {"name": "hexagonal NbN", "structure": "WC type", "space_group": "P-6m2 (187)", "r²SCAN lattice constants, Å": [2.953, 2.953, 2.876], "r²SCAN bulk modulus, GPa": 332, "supercell": "128 sites, at least 11.5 Å from their images", "formation energy, eV per atom": {"r²SCAN": -1.33, "PBEsol": -1.33, "RPBE": -0.95, "optB86b-vdW": -1.34}, "r²SCAN mean Bader charges, e": {"Nb": 1.59, "N": -1.59}, "r²SCAN chemical potentials, in eV from the pure elements'": {"Nb-rich": {"Nb": 0.0, "N": -2.66}, "N-rich": {"Nb": -2.66, "N": 0.0}}}, "values": {"migration barrier, eV": {"r²SCAN": 2.3, "PBEsol": 2.75, "RPBE": 2.47, "optB86b-vdW": 2.64}, "vacancy's formation energy, eV": {"against pure Nb": {"r²SCAN": 3.69, "PBEsol": 3.69, "RPBE": 3.07, "optB86b-vdW": 3.71}, "Nb-rich": {"r²SCAN": 3.69, "PBEsol": 3.69, "RPBE": 3.07, "optB86b-vdW": 3.71}, "N-rich": {"r²SCAN": 1.03, "PBEsol": 1.03, "RPBE": 1.17, "optB86b-vdW": 1.04}}, "activation energy with equilibrium vacancies, eV": {"Nb-rich": {"r²SCAN": 5.52, "PBEsol": 5.99, "RPBE": 5.07, "optB86b-vdW": 5.93}, "N-rich": {"r²SCAN": 2.86, "PBEsol": 3.32, "RPBE": 3.16, "optB86b-vdW": 3.26}}, "binding energy of the lowest pair, eV": {"r²SCAN": 0.47, "PBEsol": 0.45, "RPBE": 0.48, "optB86b-vdW": 0.42}, "activation energy at a fixed concentration of vacancies, eV": {"r²SCAN": 1.83, "PBEsol": 2.3, "RPBE": 1.99, "optB86b-vdW": 2.21}, "r²SCAN binding energy of a pair 5.11 Å apart, partly with the quicker settings, eV": -0.17, "the path's highest hop that moves the guest": {"in which": "the guest moves 2.17 Å", "its top over the lowest pair, eV": {"r²SCAN": 1.26, "PBEsol": 1.49, "RPBE": 1.37, "optB86b-vdW": 1.42}}, "directions": "That barrier is for travel within the (0 0 1) plane or any equivalent. A vacancy that goes further than 5.2 Å from the guest wasn't tried, and might open more directions at that barrier.", "migration barrier in all three dimensions (an upper bound), eV": {"r²SCAN": 3.49, "PBEsol": 3.56, "RPBE": 3.33, "optB86b-vdW": 3.48}, "agreement": "r²SCAN, PBEsol, RPBE and optB86b-vdW put the migration barrier from 2.30 to 2.75 eV, a spread of 20% of r²SCAN's value."}, "rates": {"about": "Each is log₁₀ of a rate in s⁻¹, as ν exp(−E/kT) with that functional's energy. ν is 3.9 THz, the frequency in a sine-shaped well of the limiting hop's r²SCAN height, length and mass. That leaves out the entropy and the number of equivalent hops, which can add two or more decades, and an error of 0.1 eV is 0.75 decades at 400 °C.", "one pair's passages over the highest saddle": {"100 °C": {"r²SCAN": -18.4, "PBEsol": -24.6, "RPBE": -20.8, "optB86b-vdW": -23.0}, "400 °C": {"r²SCAN": -4.6, "PBEsol": -8.0, "RPBE": -5.9, "optB86b-vdW": -7.2}, "800 °C": {"r²SCAN": 1.8, "PBEsol": -0.3, "RPBE": 1.0, "optB86b-vdW": 0.2}}}, "the lowest form, in r²SCAN": {"form": "The guest lies off the sites, 1.44 Å from the nearest. Empty sites: Nb (1.4 Å from the guest), Nb (1.4 Å from the guest).", "guest's nearest atoms' distances, Å": {"N": [1.88, 1.88, 1.88]}, "guest's Bader charge, e": 0.63, "guest's Bader volume, Å³": 13.0, "guest's moment, μB": 0.0, "relaxation volume, Å³": -5.2, "atoms around the guest (x y z from it, Å)": "N 1.63 -0.94 0.00; N -1.63 -0.94 0.00; N 0.00 1.88 0.00; Nb -1.49 -2.52 -1.45; Nb 1.43 2.55 -1.45; Nb 1.49 -2.52 -1.45; Nb 2.92 -0.03 -1.45; Nb -1.49 -2.52 1.45; Nb -2.92 -0.03 -1.45; Nb 1.43 2.55 1.45; Nb 1.49 -2.52 1.45; Nb -1.44 2.55 -1.45; Nb 2.92 -0.03 1.45; Nb -2.92 -0.03 1.45; Nb -1.44 2.55 1.45; N 0.00 -3.38 0.00; N 2.93 1.69 0.00; N -2.93 1.69 0.00; N 1.56 -0.90 -2.95; N -1.56 -0.90 -2.94; N 0.00 1.81 -2.94; N 1.56 -0.90 2.95"}, "the highest saddle, in r²SCAN": {"on a hop in which": "an atom of Nb moves 2.74 Å", "that atom's nearest atoms' distances, Å": {"N": [1.93, 1.93]}, "guest's nearest atoms' distances, Å": {"N": [2.16, 2.16, 2.16, 2.16, 2.58, 2.58], "Nb": [2.65, 2.65]}, "guest's Bader charge, e": 0.6, "guest's Bader volume, Å³": 10.7, "guest's moment, μB": 0.9, "relaxation volume, Å³": -4.3, "atoms around the guest (x y z from it, Å)": "N 0.32 1.58 -1.44; N 0.32 1.58 1.44; N -1.21 -1.07 -1.44; N -1.21 -1.07 1.44; N 1.76 -1.02 -1.58; N 1.76 -1.02 1.58; Nb -1.15 2.39 0.00; Nb -2.64 -0.20 0.00; Nb 0.31 -0.18 -2.83; Nb 0.31 -0.18 2.83; Nb 1.82 2.34 0.00; Nb -1.12 -2.74 0.00; Nb 2.72 -1.57 0.00; N -2.64 1.52 1.43; N -2.64 1.52 -1.43"}, "path": {"about": "Energies here are r²SCAN's with the quicker settings, over form A, which is the lowest with the final ones. These hops can be repeated without end, and each round advances the guest by 2.56 Å along [1 2 0] on average.", "forms": {"A": {"energy, eV": 0.0, "form": "The guest lies off the sites, 1.44 Å from the nearest. Empty sites: Nb (1.4 Å from the guest), Nb (1.4 Å from the guest)."}, "B": {"energy, eV": 0.14, "form": "The guest is on a site of Nb, 0.33 Å from its centre. Empty site: Nb (3.0 Å from the guest)."}, "C": {"energy, eV": 0.25, "form": "The guest is on a site of Nb, 0.4 Å from its centre. Empty site: Nb (2.6 Å from the guest)."}, "D": {"energy, eV": 1.29, "form": "The guest is on a site of Nb, 0.53 Å from its centre. Empty or shared sites: Nb (3.4 Å from the guest), Nb (3.4 Å from the guest). An atom of Nb (2.4 Å from the guest) lies off the sites, 2.08 Å from an atom of N."}}, "hops": [{"from": "B", "to": "C", "in which": "the guest moves 0.58 Å", "top, eV": 0.25}, {"from": "C", "to": "D", "in which": "an atom of Nb moves 1.58 Å", "top, eV": 1.75}, {"from": "D", "to": "C", "in which": "an atom of Nb moves 1.58 Å", "top, eV": 1.75}, {"from": "C", "to": "C", "in which": "the guest moves 2.17 Å", "top, eV": 1.32}, {"from": "C", "to": "B", "in which": "the guest moves 0.58 Å", "top, eV": 0.25}, {"from": "B", "to": "B", "in which": "an atom of Nb moves 2.74 Å", "top, eV": 2.34}]}, "run_times": ["r²SCAN relaxation of the perfect supercell, in our DFT code (128 atoms): 78 s on 16 vCPUs (AMD EPYC).", "r²SCAN single points at the full cutoff, on the fine mesh with a search for lower electronic states, and on the coarse mesh, in our DFT code, 7 runs (127 to 128 atoms): 542 to 6,230 s each on 16 vCPUs (AMD EPYC, Intel Xeon).", "single points in PBEsol, RPBE, optB86b-vdW, in our DFT code, 4 runs (127 to 128 atoms): 111 to 12,551 s each on 8 vCPUs (AMD EPYC, Intel Xeon).", "relaxations of a reference crystal or molecule in each functional, in our DFT code, 8 runs (1 to 2 atoms): 7 to 19 s each on 8 vCPUs (AMD EPYC).", "a search for forms and paths with the learned potential PET-OMat-S 1.0, which only proposes structures (127 atoms): 673 s on 8 vCPUs (Intel Xeon).", "a stretch of the search for the lowest path, which is many r²SCAN relaxations and elastic bands, in our DFT code, 6 runs (127 atoms): 1,660 to 6,836 s each on 16 vCPUs (AMD EPYC, Intel Xeon).", "single points in HSE06, in our DFT code (127 atoms): 108 s on one H100.", "a search for single sites' forms with the learned potential PET-OMat-S 1.0, which only proposes structures, 2 runs (127 to 128 atoms): 114 to 329 s each on 4 vCPUs (AMD EPYC).", "r²SCAN relaxations of one site, in our DFT code, 2 runs (127 to 128 atoms): 106 to 232 s each on 8 vCPUs (AMD EPYC)."]}